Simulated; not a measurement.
{"formula": "In14GaBi", "space_group": "P4/mmm", "property": "orbital make-up of the electronic states", "method": {"name": "r²SCAN, with Löwdin's projections of the states", "program": "our DFT code", "known_error": "In our tests on 61 crystals, our DFT code and VASP agreed within 0.05 eV on a centre and 1 point on a share nine times in ten, but another choice of orbitals often changes a share by 10 to 60% of itself, and typically moves a centre by 0.1 eV, or by 0.3 for an early metal's d and 0.7 for a metal's p."}, "notes": ["Our DFT code projects the states on free atoms' orbitals, made orthogonal by Löwdin's method, and our own script averages over energy, so counts and shares are approximate.", "A shell's centre is the mean energy of the middle 80% of its filled states, over all its element's atoms, and its marks are the means around their 10% and 90% points. Its count includes its share of the bonds, so a formally empty shell has one too.", "Energies are from the Fermi level, and states are counted down to −17 eV. A shell may have gaps between its marks, so its centre is a mean and needn't be a level. Weight in a distant band can pull a mark far out, and the centre too.", "Densities of states are of both spins, and are converged to about 5%, except beside narrow peaks and in dips. Those at the Fermi level are averaged over about 0.1 eV, so beside a steep edge they take in its tail.", "The rest of the states lies in shells that aren't named, such as most elements' outer s, or in no orbital, as between the atoms.", "These states are calculated without spin–orbit coupling, which would split Bi 6p and In 5p."], "values": {"filled_shells": {"In 5s": {"electrons_per_atom": 1.3, "centre_eV": -4.47, "lower_mark_eV": -8.2, "upper_mark_eV": -1.0}, "In 5p": {"electrons_per_atom": 1.7, "centre_eV": -3.66, "lower_mark_eV": -8.2, "upper_mark_eV": -0.6}, "Ga 4s": {"electrons_per_atom": 1.4, "centre_eV": -4.94, "lower_mark_eV": -8.5, "upper_mark_eV": -1.3}, "Ga 4p": {"electrons_per_atom": 1.7, "centre_eV": -3.35, "lower_mark_eV": -7.5, "upper_mark_eV": -0.5}, "Bi 6s": {"electrons_per_atom": 1.8, "centre_eV": -10.61, "lower_mark_eV": -11.7, "upper_mark_eV": -4.0}, "Bi 6p": {"electrons_per_atom": 3.0, "centre_eV": -2.98, "lower_mark_eV": -6.8, "upper_mark_eV": -0.6}}, "states_at_the_fermi_level_per_eV_per_atom": 0.43, "mean_states_per_eV_per_atom_in_ranges_from_the_fermi_level": {"−1.5 to 0 eV": 0.45, "−0.3 to 0 eV": 0.4, "0 to 0.3 eV": 0.46, "0 to 1.5 eV": 0.47}, "shares_at_the_fermi_level_percent": {"In 5p": 57, "In 5s": 26, "Bi 6p": 7, "Ga 4p": 5, "Ga 4s": 2, "Bi 6s": 1, "the rest": 3}, "states_at_the_fermi_level_per_eV_per_atom_of_its_element": {"In 5s": 0.13, "In 5p": 0.28, "Ga 4s": 0.13, "Ga 4p": 0.37, "Bi 6s": 0.04, "Bi 6p": 0.46}}, "structure": {"cell": {"a": 6.884, "c": 8.9}, "sites": [["In", "1a", 0, 0, 0], ["In", "1c", 0.5, 0.5, 0], ["In", "2e", 0, 0.5, 0.5], ["In", "2f", 0, 0.5, 0], ["In", "8r", 0.2428, 0.2428, 0.2516], ["Ga", "1b", 0, 0, 0.5], ["Bi", "1d", 0.5, 0.5, 0.5]], "relaxed_in": "r²SCAN", "starting_structure": "a calculated one from the Alexandria database"}, "ground_state": {"method": "r²SCAN", "program": "our DFT code", "energy_above_hull_meV_per_atom": 60, "magnetic_order": "none"}, "run_times": {"this_property": ["Our DFT code, r²SCAN single point with density of states (16 atoms, 100 k-points, 800-point k-mesh for the density of states): 31 s on 16 vCPUs (AMD EPYC)."]}}